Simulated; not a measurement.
{"formula": "NaTcO4", "space_group": "I4_1/a", "property": "Seebeck coefficient against doping and temperature", "of": {"carriers": "electrons"}, "method": {"name": "Boltzmann equation at a constant relaxation time, on HSE06's bands with spin–orbit coupling, as our own script fitted them to its levels and r²SCAN's", "program": "The DFT code and BoltzTraP2 26.3.1", "known_error": "In our only tests with gaps over 1 eV in r²SCAN, on three oxides and TiCoSb, whose gaps reach 2.2 eV, it fell short of all 14 measured coefficients, typically by a third."}, "notes": ["BoltzTraP2 interpolated the bands from 89 k-points that symmetry leaves distinct, and misses further points near the edges by about 2 meV.", "Each mass is that of one parabolic band with as many electrons and the same conductivity or Seebeck coefficient.", "The values without an axis are for grains of all orientations side by side.", "While one sign of carrier conducts, the coefficient depends on how the relaxation time changes with energy, and not on its length. The second set of values has scattering in proportion to the density of states, which in doped crystals missed measurements by more, nearly always falling short, and sometimes had the wrong sign.", "Doping only moves the Fermi level in the static crystal's bands, which is crude at 10²¹ per cm³. Phonon drag and polarons are left out, and whether the crystal can be so doped or so heated isn't calculated.", "The remaining notes are on the crystal's structure and ground state.", "The gap in r²SCAN is typically 20 to 30% too narrow, by our tests."], "caution": "Some of these results are doubtful; see the notes after them.", "values": {"net_doping_per_cm3": [1e+18, 1e+19, 1e+20, 1e+21], "seebeck_coefficient_microvolt_per_K": {"300 K": [-622, -424, -232, -74], "600 K": [-707, -509, -313, -131], "900 K": [-759, -561, -363, -175]}, "seebeck_coefficient_with_scattering_by_density_of_states_microvolt_per_K": {"300 K": [-573, -375, -187, -38], "600 K": [-654, -456, -259, -76], "900 K": [-701, -503, -305, -114]}, "seebeck_coefficient_by_axis_microvolt_per_K": {"a": {"300 K": [-618, -421, -228, -71], "600 K": [-706, -507, -311, -133], "900 K": [-762, -563, -366, -181]}, "c": {"300 K": [-641, -443, -250, -83], "600 K": [-715, -516, -319, -124], "900 K": [-748, -550, -352, -154]}}, "conductivity_over_relaxation_time_1e18_per_ohm_m_s": {"300 K": [0.011, 0.11, 1.0, 9.3], "600 K": [0.0091, 0.091, 0.9, 7.8], "900 K": [0.0073, 0.073, 0.72, 6.3]}, "conductivity_over_relaxation_time_by_axis_1e18_per_ohm_m_s": {"a": {"300 K": [0.013, 0.13, 1.3, 11], "600 K": [0.011, 0.11, 1.1, 9.2], "900 K": [0.0088, 0.087, 0.86, 7.6]}, "c": {"300 K": [0.0056, 0.056, 0.57, 6.2], "600 K": [0.0054, 0.054, 0.54, 5.0], "900 K": [0.0043, 0.043, 0.42, 3.7]}}, "fermi_level_above_the_conduction_band_bottom_eV": {"300 K": [-0.12, -0.06, 0.0, 0.12], "600 K": [-0.31, -0.19, -0.06, 0.09], "900 K": [-0.51, -0.34, -0.15, 0.05]}, "conductivity_mass_in_electron_masses": {"300 K": [2.7, 2.7, 2.7, 3.0], "600 K": [3.1, 3.1, 3.1, 3.6], "900 K": [3.9, 3.9, 3.9, 4.5]}, "seebeck_mass_in_electron_masses": {"300 K": [2.7, 2.7, 2.7, 2.5], "600 K": [2.6, 2.6, 2.6, 2.5], "900 K": [2.6, 2.6, 2.6, 2.6]}, "highest_power_factor_over_relaxation_time_1e10_W_per_m_K2_s": {"300 K": 6.7, "600 K": 14, "900 K": 19}, "doping_at_that_power_factor_per_cm3": {"300 K": 3e+20, "600 K": 6e+20, "900 K": 1e+21}, "seebeck_coefficient_at_that_power_factor_microvolt_per_K": {"300 K": -147, "600 K": -164, "900 K": -175}, "gap_of_these_bands_eV": 4.2}, "structure": {"origin_choice": 2, "cell": {"a": 5.305, "c": 11.659}, "sites": [["Na", "4a", 0, 0.25, 0.125], ["Tc", "4b", 0, 0.25, 0.625], ["O", "16f", 0.133, 0.0177, 0.7078]], "relaxed_in": "r²SCAN", "starting_structure": "a calculated one from the Open Quantum Materials Database"}, "ground_state": {"method": "r²SCAN", "program": "dft", "energy_above_hull_meV_per_atom": 0, "magnetic_order": "none"}, "notes_on_the_results": {"notes": ["The bands are r²SCAN's, corrected by a fit to HSE06's own levels at 39 k-points. Near the edges the fit misses a point that is left out of it by about 2 meV, on average.", "The bands have a gap of 4.20 eV, against a gap of 3.18 eV in r²SCAN with spin–orbit coupling.", "Within 0.3 eV of their bottom, the conduction bands have minima at Γ (one valley), at Γ (one valley, 0.28 eV higher) and at the zone-boundary point k = (0, 0, 1) (one valley, 0.30 eV higher). Here k is in the reciprocal axes of the conventional cell. Valleys with a barrier of under 15 meV between them count as one.", "The highest power factor is sought among the dopings of 10¹⁷ to 10²¹ per cm³ that give the coefficient the carriers' own sign, and leave the Fermi level within 0.5 eV of the gap. At 900 K it is still rising at one of those limits.", "The remaining notes are on the crystal's structure and ground state.", "Learned potentials relaxed some other structures of this formula and put them higher, and DFT didn't calculate them, so one may still be lower."]}, "run_times": {"this_property": ["r²SCAN+SOC single point with band energies, 4 runs (12 atoms, 75 k-points): from 7 s (bands at 8 k-points) to 13 s (bands at 55 k-points) on 16 vCPUs (AMD EPYC), summing to 38 s.", "Gaussian-process model of a hybrid's correction to the bands, 3 runs: 1 s each on 4 vCPUs, summing to 3 s.", "HSE06+SOC single point with band energies, 2 runs (12 atoms, 32 k-points, light settings): 66 s (bands at 13 k-points) and 85 s (bands at 18 k-points) on 16 vCPUs (AMD EPYC).", "BoltzTraP2, band interpolation and Boltzmann transport (12 atoms, 13 bands, 89 irreducible k-points): 6 s on 4 vCPUs (Intel Xeon).", "BoltzTraP2, band interpolation and search for valleys (12 atoms, 13 bands, 89 irreducible k-points): 2 s on 4 vCPUs (AMD EPYC).", "Together these used 51 vCPU-minutes."]}}